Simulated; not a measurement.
{"formula": "LiTi3O6", "space_group": "Cm", "property": "magnetic ordering temperature, exchange couplings and magnons", "method": {"name": "r²SCAN+U (U = 1.4 eV on Ti) fit to collinear orders' energies, with a classical Monte Carlo", "program": "The DFT code and UppASD 6.0.2", "known_error": "On oxides and fluorides with a U it was mostly too low, and came within a quarter of the measured ordering temperature for 7 of 9 in our first test but only 1 of 11 in a second, where it gave 0.1 to 2 times the measured one, and it was far too high for a ferromagnetic iodide."}, "notes": ["The couplings are from the energies of collinear orders, with the relaxed crystal held. 16 runs were made, in cells of up to 40 atoms. The k-meshes have 48 to 100 points.", "The Curie–Weiss temperature is much rougher than an ordering temperature, and can have the wrong sign where couplings compete.", "With the same couplings, quantum spins S would have mean-field and Curie–Weiss temperatures (S + 1)/S times as large as these classical ones.", "With a U the couplings and magnons may still be too strong. Classical spins order too low, which can hide that in the temperature.", "An element's sites are numbered as they come in the structure.", "The remaining notes are on the crystal's structure and ground state.", "r²SCAN+U can choose the wrong magnetic order, or give one to a crystal that really has none.", "A U can give moments to a compound with one d electron that really has none, as it does the metal SrVO₃, and VO₂, whose ions really pair."], "caution": "Some of these results are doubtful; see the notes after them.", "structure": {"cell": {"a": 14.158, "b": 2.976, "c": 4.959, "beta": 92.81}, "sites": [["Li", "2a", 0, 0, 0], ["Ti", "2a", 0.1338, 0, 0.4153], ["Ti", "2a", 0.4355, 0, 0.469], ["Ti", "2a", 0.7815, 0, 0.9394], ["O", "2a", 0.011, 0, 0.6306], ["O", "2a", 0.2154, 0, 0.1379], ["O", "2a", 0.3552, 0, 0.748], ["O", "2a", 0.5552, 0, 0.2321], ["O", "2a", 0.6858, 0, 0.6237], ["O", "2a", 0.8866, 0, 0.2379]], "relaxed_in": "r²SCAN+U (U = 1.4 eV on Ti)", "starting_structure": "a calculated one from the Materials Project"}, "values": {"neel_temperature_K": null}, "ground_state": {"method": "r²SCAN+U", "program": "dft", "energy_above_hull_meV_per_atom": 5, "magnetic_order": "antiferromagnetic"}, "notes_on_the_results": {"notes": ["The fit is too poor for any of the figures below to be given as a value. Such a misfit comes from couplings of more than two spins, from orbitals that are filled differently in different orders, or from longer couplings than could be fitted.", "They are fitted to E = −Σ J e·e over pairs of unit vectors, so a positive J favours parallel spins. There are 5 couplings, out to 7.2 Å, which take in those of longer bonds. Of the couplings, 4 are too small to tell from none, and taken as none. The fit misses the energies by 9.9 meV per spin, where those energies span 47 meV per spin. The spins are Ti3 1.0 μB, by the orders' net moments.", "The chief couplings in meV, each with the first atom's number of such neighbours and how their spins lie: Ti3–Ti3 −13.3 (2 at 2.98 Å, opposed).", "All of one atom's couplings add up to: Ti3 +26.7 meV. In such a sum each counts as positive where it favours this order. In the model, parallel spins lie 27 meV per spin above this order, with the structure held.", "In the model this order is stable against every small turn, so no spiral, canting or other order lies lower.", "In a classical Monte Carlo (UppASD) it orders at 3.3 K, against 103 K in mean field. Its couplings of over a twentieth of the strongest join the spins only into chains. The Monte Carlo's figure then rests on what little holds the order together, and on the shape of the sample that was simulated, so it isn't given as a value. Whether and where the real crystal orders would also depend on quantum fluctuations and on the anisotropy, which is left out. The Curie–Weiss temperature is −103 K for these classical spins.", "Magnons, by UppASD's linear spin-wave theory without anisotropy: their band is 53 meV wide, and long waves travel at 24 km/s in the fastest direction. The long waves' speed in the slowest direction couldn't be settled.", "The remaining notes are on the crystal's structure and ground state.", "Against the structure on which the magnetic orders were first compared, the lowest one's relaxation shifts atoms by up to 0.06 Å."]}, "run_times": {"this_property": ["r²SCAN+U single point, 16 runs (spin-polarised): from 23 s (20 atoms, 90 k-points) to 3.4 min (40 atoms, 48 k-points) on 16 vCPUs (Intel Xeon), summing to 23 min.", "UppASD, classical Heisenberg Monte Carlo temperature scan with the model's ground state and spin waves (2 spins and 2 couplings per cell, supercells of some thousands of spins): 32 s on 16 vCPUs (AMD EPYC).", "Together these used 6.4 vCPU-hours."]}}